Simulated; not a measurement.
{"material": "Ag in Ti", "family": "solutes and basal stacking faults in ruthenium and titanium", "design": {"metal": "Ti", "solute": "Ag"}, "subject": "A solute's effect on the basal stacking fault I₂ of an hcp metal", "method": "The DFT code: r²SCAN with PAW at 420 eV and Gaussian smearing of 0.2 eV, extrapolated to none. Periodic stacks of six basal layers of four atoms, with and without the intrinsic fault I₂, have their atoms relaxed in a fixed cell, on a mesh of 17×17×6 k-points in Ru and 15×15×6 in Ti. A solute's volume comes from the stress in a crystal of 96 atoms, which the learned potential PET-OMat (for Ru) or PET-MAD (for Ti) relaxes first. V, Cr, Mn, Fe and Co are given a starting spin. If that potential finds that a rattle lowers any stack with the solute, all four start from its rattled minima, on a coarser mesh.", "check_against_measurements": {"summary": "No measured slope was found for any hcp metal, so the checks are on others. Five solutes' slopes in Cu and Ag were off by 60% of their size, and the ratio between two pure fcc metals' faults by about 30%. A sixth slope, of Mg in Al (Kritzinger 1967), whose measured change is within its own error, was missed by 36 mJ/m² for each at.%. The one hcp metal with a measured fault, Co, came out with the wrong sign (−75 mJ/m², against 27, Korner 1983), and so isn't offered.", "properties": {"slope of the stacking-fault energy": {"bar": "unchecked", "least_change_taken_as_resolved": "20 mJ/m² per at.%"}}}, "limits": "All is at 0 K. The solute takes the place of a metal atom and lies at random, so it doesn't gather at the fault, and whether it would dissolve or precipitate isn't tested. Each solute has six images of itself two bond lengths away in its layer, with their spins parallel, and the slope is that between 0 and 4.2 at.%. A solute with spin starts from one state in each cell, and no lower one is sought.", "values": [{"property": "volume that one dissolved atom adds", "value": -0.794, "unit": "Å³"}, {"property": "stacking-fault energy of the pure metal", "value": 349.498, "unit": "mJ/m²"}, {"property": "slope of the stacking-fault energy", "value": -13.291, "unit": "mJ/m² per at.%"}], "report": "Ti is hcp here, with a = 2.935 Å, c = 4.637 Å and a bulk modulus of 118 GPa.\nIn the grain, Ag (in place of one Ti, 12 neighbours at 2.88–2.94 Å and the next at 4.14) changes the volume by -0.79 Å³, or -5% of one Ti atom's. The learned potential PET-MAD relaxed that cell, and r²SCAN relaxed it further.\nAt 0 K, the intrinsic stacking fault of pure Ti costs 349.5 mJ/m². With Ag as a quarter of the first, second or third layer from the fault, it costs 274.3, 261.6 or 346.5. Their mean, 294.1, stands for a random solution of 4.2 at.%, at that solution's own volume, so each at.% changes the fault's energy by -13.29 mJ/m².", "cells": [{"cell": "clean grain", "k_mesh": [5, 5, 4], "energy_eV": -240419.26746947475, "stress_GPa": [[-0.0823, -0.0, 0.0], [-0.0, -0.0823, 0.0], [0.0, 0.0, -0.0944]], "total_site_moment_bohr_magnetons": 0.0, "start_made_by": "the ideal lattice", "start_angstrom": {"symbols": ["Ti", "Ti", "Ti", "Ti", "Ti", "Ti", "Ti", "Ti", "Ti", "Ti", "Ti", "Ti", "Ti", "Ti", "Ti", "Ti", "Ti", "Ti", "Ti", "Ti", "Ti", "Ti", "Ti", "Ti", "Ti", "Ti", "Ti", "Ti", "Ti", "Ti", "Ti", "Ti", "Ti", "Ti", "Ti", "Ti", "Ti", "Ti", "Ti", "Ti", "Ti", "Ti", "Ti", "Ti", "Ti", "Ti", "Ti", "Ti", "Ti", "Ti", "Ti", "Ti", "Ti", "Ti", "Ti", "Ti", "Ti", "Ti", "Ti", "Ti", "Ti", "Ti", "Ti", "Ti", "Ti", "Ti", "Ti", "Ti", "Ti", "Ti", "Ti", "Ti", "Ti", "Ti", "Ti", "Ti", "Ti", "Ti", "Ti", "Ti", "Ti", "Ti", "Ti", "Ti", "Ti", "Ti", "Ti", "Ti", "Ti", "Ti", "Ti", "Ti", "Ti", "Ti", "Ti", "Ti"], "cell": [[11.7404, 0.0, 0.0], [-5.8702, 10.167485, 0.0], [0.0, 0.0, 13.9107]], "positions": [[0.0, 0.0, 0.0], [0.0, 1.694581, 2.31845], [0.0, 0.0, 4.6369], [0.0, 1.694581, 6.95535], [0.0, 0.0, 9.2738], [0.0, 1.694581, 11.59225], [-1.46755, 2.541871, 0.0], [-1.46755, 4.236452, 2.31845], [-1.46755, 2.541871, 4.6369], [-1.46755, 4.236452, 6.95535], [-1.46755, 2.541871, 9.2738], [-1.46755, 4.236452, 11.59225], [-2.9351, 5.083742, 0.0], [-2.9351, 6.778323, 2.31845], [-2.9351, 5.083742, 4.6369], [-2.9351, 6.778323, 6.95535], [-2.9351, 5.083742, 9.2738], [-2.9351, 6.778323, 11.59225], [-4.40265, 7.625613, 0.0], [-4.40265, 9.320194, 2.31845], [-4.40265, 7.625613, 4.6369], [-4.40265, 9.320194, 6.95535], [-4.40265, 7.625613, 9.2738], [-4.40265, 9.320194, 11.59225], [2.9351, 0.0, 0.0], [2.9351, 1.694581, 2.31845], [2.9351, 0.0, 4.6369], [2.9351, 1.694581, 6.95535], [2.9351, 0.0, 9.2738], [2.9351, 1.694581, 11.59225], [1.46755, 2.541871, 0.0], [1.46755, 4.236452, 2.31845], [1.46755, 2.541871, 4.6369], [1.46755, 4.236452, 6.95535], [1.46755, 2.541871, 9.2738], [1.46755, 4.236452, 11.59225], [0.0, 5.083742, 0.0], [0.0, 6.778323, 2.31845], [0.0, 5.083742, 4.6369], [0.0, 6.778323, 6.95535], [0.0, 5.083742, 9.2738], [0.0, 6.778323, 11.59225], [-1.46755, 7.625613, 0.0], [-1.46755, 9.320194, 2.31845], [-1.46755, 7.625613, 4.6369], [-1.46755, 9.320194, 6.95535], [-1.46755, 7.625613, 9.2738], [-1.46755, 9.320194, 11.59225], [5.8702, 0.0, 0.0], [5.8702, 1.694581, 2.31845], [5.8702, 0.0, 4.6369], [5.8702, 1.694581, 6.95535], [5.8702, 0.0, 9.2738], [5.8702, 1.694581, 11.59225], [4.40265, 2.541871, 0.0], [4.40265, 4.236452, 2.31845], [4.40265, 2.541871, 4.6369], [4.40265, 4.236452, 6.95535], [4.40265, 2.541871, 9.2738], [4.40265, 4.236452, 11.59225], [2.9351, 5.083742, 0.0], [2.9351, 6.778323, 2.31845], [2.9351, 5.083742, 4.6369], [2.9351, 6.778323, 6.95535], [2.9351, 5.083742, 9.2738], [2.9351, 6.778323, 11.59225], [1.46755, 7.625613, 0.0], [1.46755, 9.320194, 2.31845], [1.46755, 7.625613, 4.6369], [1.46755, 9.320194, 6.95535], [1.46755, 7.625613, 9.2738], [1.46755, 9.320194, 11.59225], [8.8053, 0.0, 0.0], [8.8053, 1.694581, 2.31845], [8.8053, 0.0, 4.6369], [8.8053, 1.694581, 6.95535], [8.8053, 0.0, 9.2738], [8.8053, 1.694581, 11.59225], [7.33775, 2.541871, 0.0], [7.33775, 4.236452, 2.31845], [7.33775, 2.541871, 4.6369], [7.33775, 4.236452, 6.95535], [7.33775, 2.541871, 9.2738], [7.33775, 4.236452, 11.59225], [5.8702, 5.083742, 0.0], [5.8702, 6.778323, 2.31845], [5.8702, 5.083742, 4.6369], [5.8702, 6.778323, 6.95535], [5.8702, 5.083742, 9.2738], [5.8702, 6.778323, 11.59225], [4.40265, 7.625613, 0.0], [4.40265, 9.320194, 2.31845], [4.40265, 7.625613, 4.6369], [4.40265, 9.320194, 6.95535], [4.40265, 7.625613, 9.2738], [4.40265, 9.320194, 11.59225]]}, "relaxed_by_dft_angstrom": {"symbols": ["Ti", "Ti", "Ti", "Ti", "Ti", "Ti", "Ti", "Ti", "Ti", "Ti", "Ti", "Ti", "Ti", "Ti", "Ti", "Ti", "Ti", "Ti", "Ti", "Ti", "Ti", "Ti", "Ti", "Ti", "Ti", "Ti", "Ti", "Ti", "Ti", "Ti", "Ti", "Ti", "Ti", "Ti", "Ti", "Ti", "Ti", "Ti", "Ti", "Ti", "Ti", "Ti", "Ti", "Ti", "Ti", "Ti", "Ti", "Ti", "Ti", "Ti", "Ti", "Ti", "Ti", "Ti", "Ti", "Ti", "Ti", "Ti", "Ti", "Ti", "Ti", "Ti", "Ti", "Ti", "Ti", "Ti", "Ti", "Ti", "Ti", "Ti", "Ti", "Ti", "Ti", "Ti", "Ti", "Ti", "Ti", "Ti", "Ti", "Ti", "Ti", "Ti", "Ti", "Ti", "Ti", "Ti", "Ti", "Ti", "Ti", "Ti", "Ti", "Ti", "Ti", "Ti", "Ti", "Ti"], "cell": [[11.7404, 0.0, 0.0], [-5.8702, 10.167485, 0.0], [0.0, 0.0, 13.9107]], "positions": [[-0.0, -0.0, -0.0], [0.0, 1.694581, 2.31845], [-0.0, -0.0, 4.6369], [0.0, 1.694581, 6.95535], [-0.0, -0.0, 9.2738], [0.0, 1.694581, 11.59225], [-1.46755, 2.541871, -0.0], [-1.46755, 4.236452, 2.31845], [-1.46755, 2.541871, 4.6369], [-1.46755, 4.236452, 6.95535], [-1.46755, 2.541871, 9.2738], [-1.46755, 4.236452, 11.59225], [-2.9351, 5.083742, -0.0], [-2.9351, 6.778323, 2.31845], [-2.9351, 5.083742, 4.6369], [-2.9351, 6.778323, 6.95535], [-2.9351, 5.083742, 9.2738], [-2.9351, 6.778323, 11.59225], [-4.40265, 7.625613, -0.0], [-4.40265, 9.320194, 2.31845], [-4.40265, 7.625613, 4.6369], [-4.40265, 9.320194, 6.95535], [-4.40265, 7.625613, 9.2738], [-4.40265, 9.320194, 11.59225], [2.9351, -0.0, -0.0], [2.9351, 1.694581, 2.31845], [2.9351, -0.0, 4.6369], [2.9351, 1.694581, 6.95535], [2.9351, -0.0, 9.2738], [2.9351, 1.694581, 11.59225], [1.46755, 2.541871, -0.0], [1.46755, 4.236452, 2.31845], [1.46755, 2.541871, 4.6369], [1.46755, 4.236452, 6.95535], [1.46755, 2.541871, 9.2738], [1.46755, 4.236452, 11.59225], [-0.0, 5.083742, -0.0], [-0.0, 6.778323, 2.31845], [-0.0, 5.083742, 4.6369], [-0.0, 6.778323, 6.95535], [-0.0, 5.083742, 9.2738], [-0.0, 6.778323, 11.59225], [-1.46755, 7.625613, -0.0], [-1.46755, 9.320194, 2.31845], [-1.46755, 7.625613, 4.6369], [-1.46755, 9.320194, 6.95535], [-1.46755, 7.625613, 9.2738], [-1.46755, 9.320194, 11.59225], [5.8702, -0.0, -0.0], [5.8702, 1.694581, 2.31845], [5.8702, -0.0, 4.6369], [5.8702, 1.694581, 6.95535], [5.8702, -0.0, 9.2738], [5.8702, 1.694581, 11.59225], [4.40265, 2.541871, -0.0], [4.40265, 4.236452, 2.31845], [4.40265, 2.541871, 4.6369], [4.40265, 4.236452, 6.95535], [4.40265, 2.541871, 9.2738], [4.40265, 4.236452, 11.59225], [2.9351, 5.083742, -0.0], [2.9351, 6.778323, 2.31845], [2.9351, 5.083742, 4.6369], [2.9351, 6.778323, 6.95535], [2.9351, 5.083742, 9.2738], [2.9351, 6.778323, 11.59225], [1.46755, 7.625613, -0.0], [1.46755, 9.320194, 2.31845], [1.46755, 7.625613, 4.6369], [1.46755, 9.320194, 6.95535], [1.46755, 7.625613, 9.2738], [1.46755, 9.320194, 11.59225], [8.8053, -0.0, -0.0], [8.8053, 1.694581, 2.31845], [8.8053, -0.0, 4.6369], [8.8053, 1.694581, 6.95535], [8.8053, -0.0, 9.2738], [8.8053, 1.694581, 11.59225], [7.33775, 2.541871, -0.0], [7.33775, 4.236452, 2.31845], [7.33775, 2.541871, 4.6369], [7.33775, 4.236452, 6.95535], [7.33775, 2.541871, 9.2738], [7.33775, 4.236452, 11.59225], [5.8702, 5.083742, -0.0], [5.8702, 6.778323, 2.31845], [5.8702, 5.083742, 4.6369], [5.8702, 6.778323, 6.95535], [5.8702, 5.083742, 9.2738], [5.8702, 6.778323, 11.59225], [4.40265, 7.625613, -0.0], [4.40265, 9.320194, 2.31845], [4.40265, 7.625613, 4.6369], [4.40265, 9.320194, 6.95535], [4.40265, 7.625613, 9.2738], [4.40265, 9.320194, 11.59225]]}}, {"cell": "grain with one Ag", "site": "in place of one Ti, 12 neighbours at 2.88–2.94 Å and the next at 4.14", "energy_from_the_grain_eV": 0.0, "k_mesh": [5, 5, 4], "energy_eV": -245518.51068743193, "stress_GPa": [[0.0253, 0.0, -0.0], [0.0, 0.0253, -0.0], [-0.0, -0.0, -0.1411]], "total_site_moment_bohr_magnetons": 0.0, "start_made_by": "relaxation in the learned potential PET-MAD", "start_angstrom": {"symbols": ["Ag", "Ti", "Ti", "Ti", "Ti", "Ti", "Ti", "Ti", "Ti", "Ti", "Ti", "Ti", "Ti", "Ti", "Ti", "Ti", "Ti", "Ti", "Ti", "Ti", "Ti", "Ti", "Ti", "Ti", "Ti", "Ti", "Ti", "Ti", "Ti", "Ti", "Ti", "Ti", "Ti", "Ti", "Ti", "Ti", "Ti", "Ti", "Ti", "Ti", "Ti", "Ti", "Ti", "Ti", "Ti", "Ti", "Ti", "Ti", "Ti", "Ti", "Ti", "Ti", "Ti", "Ti", "Ti", "Ti", "Ti", "Ti", "Ti", "Ti", "Ti", "Ti", "Ti", "Ti", "Ti", "Ti", "Ti", "Ti", "Ti", "Ti", "Ti", "Ti", "Ti", "Ti", "Ti", "Ti", "Ti", "Ti", "Ti", "Ti", "Ti", "Ti", "Ti", "Ti", "Ti", "Ti", "Ti", "Ti", "Ti", "Ti", "Ti", "Ti", "Ti", "Ti", "Ti", "Ti"], "cell": [[11.7404, 0.0, 0.0], [-5.8702, 10.167485, 0.0], [0.0, 0.0, 13.9107]], "positions": [[0.000944, 0.003896, 0.004883], [0.000944, 1.689961, 2.337493], [0.000944, 0.003896, 4.602913], [0.000944, 1.693472, 6.960233], [0.000944, 0.003896, 9.317553], [0.000944, 1.689961, 11.582973], [-1.511081, 2.518785, 0.004883], [-1.463341, 4.228415, 2.318081], [-1.460756, 2.546573, 4.643723], [-1.464392, 4.24227, 6.960233], [-1.460756, 2.546573, 9.276743], [-1.463341, 4.228415, 11.602385], [-2.92423, 5.093369, 0.004883], [-2.942858, 6.791013, 2.318081], [-2.936161, 5.086481, 4.63692], [-2.931385, 6.783175, 6.960233], [-2.936161, 5.086481, 9.283546], [-2.942858, 6.791013, 11.602385], [-4.447311, 7.604485, 0.004883], [-4.409081, 9.328349, 2.337493], [-4.398083, 7.634173, 4.643723], [-4.40604, 9.326593, 6.960233], [-4.398083, 7.634173, 9.276743], [-4.409081, 9.328349, 11.582973], [2.934914, 0.055904, 0.004883], [2.948037, 1.705401, 2.342514], [2.933817, -0.001573, 4.643723], [2.937234, 1.699164, 6.960233], [2.933817, -0.001573, 9.276743], [2.948037, 1.705401, 11.577952], [1.512969, 2.518785, 0.004883], [1.46523, 4.228415, 2.318081], [1.462644, 2.546573, 4.643723], [1.466281, 4.24227, 6.960233], [1.462644, 2.546573, 9.276743], [1.46523, 4.228415, 11.602385], [0.000944, 5.054355, 0.004883], [0.000944, 6.782219, 2.302586], [0.000944, 5.092752, 4.636115], [0.000944, 6.782219, 6.960233], [0.000944, 5.092752, 9.284351], [0.000944, 6.782219, 11.61788], [-1.49543, 7.646151, 0.004883], [-1.478572, 9.32723, 2.318081], [-1.462177, 7.626953, 4.636115], [-1.466048, 9.321213, 6.960233], [-1.462177, 7.626953, 9.284351], [-1.478572, 9.32723, 11.602385], [5.871144, -0.007566, 0.004883], [5.871144, 1.697687, 2.316912], [5.871144, 0.006211, 4.63692], [5.871144, 1.695566, 6.960233], [5.871144, 0.006211, 9.283546], [5.871144, 1.697687, 11.603554], [4.391305, 2.538672, 0.004883], [4.40291, 4.240743, 2.316912], [4.408571, 2.548641, 4.646549], [4.401073, 4.241803, 6.960233], [4.408571, 2.548641, 9.273917], [4.40291, 4.240743, 11.603554], [2.926118, 5.093369, 0.004883], [2.944746, 6.791013, 2.318081], [2.938049, 5.086481, 4.63692], [2.933273, 6.783175, 6.960233], [2.938049, 5.086481, 9.283546], [2.944746, 6.791013, 11.602385], [1.497318, 7.646151, 0.004883], [1.48046, 9.32723, 2.318081], [1.464066, 7.626953, 4.636115], [1.467936, 9.321213, 6.960233], [1.464066, 7.626953, 9.284351], [1.48046, 9.32723, 11.602385], [8.807374, 0.055904, 0.004883], [8.794251, 1.705401, 2.342514], [8.808471, -0.001573, 4.643723], [8.805054, 1.699164, 6.960233], [8.808471, -0.001573, 9.276743], [8.794251, 1.705401, 11.577952], [7.350983, 2.538672, 0.004883], [7.339378, 4.240743, 2.316912], [7.333717, 2.548641, 4.646549], [7.341215, 4.241803, 6.960233], [7.333717, 2.548641, 9.273917], [7.339378, 4.240743, 11.603554], [5.871144, 5.101828, 0.004883], [5.871144, 6.768371, 2.342514], [5.871144, 5.081892, 4.646549], [5.871144, 6.780845, 6.960233], [5.871144, 5.081892, 9.273917], [5.871144, 6.768371, 11.577952], [4.449199, 7.604485, 0.004883], [4.410969, 9.328349, 2.337493], [4.399971, 7.634173, 4.643723], [4.407928, 9.326593, 6.960233], [4.399971, 7.634173, 9.276743], [4.410969, 9.328349, 11.582973]]}, "relaxed_by_dft_angstrom": {"symbols": ["Ag", "Ti", "Ti", "Ti", "Ti", "Ti", "Ti", "Ti", "Ti", "Ti", "Ti", "Ti", "Ti", "Ti", "Ti", "Ti", "Ti", "Ti", "Ti", "Ti", "Ti", "Ti", "Ti", "Ti", "Ti", "Ti", "Ti", "Ti", "Ti", "Ti", "Ti", "Ti", "Ti", "Ti", "Ti", "Ti", "Ti", "Ti", "Ti", "Ti", "Ti", "Ti", "Ti", "Ti", "Ti", "Ti", "Ti", "Ti", "Ti", "Ti", "Ti", "Ti", "Ti", "Ti", "Ti", "Ti", "Ti", "Ti", "Ti", "Ti", "Ti", "Ti", "Ti", "Ti", "Ti", "Ti", "Ti", "Ti", "Ti", "Ti", "Ti", "Ti", "Ti", "Ti", "Ti", "Ti", "Ti", "Ti", "Ti", "Ti", "Ti", "Ti", "Ti", "Ti", "Ti", "Ti", "Ti", "Ti", "Ti", "Ti", "Ti", "Ti", "Ti", "Ti", "Ti", "Ti"], "cell": [[11.7404, 0.0, 0.0], [-5.8702, 10.167485, 0.0], [0.0, 0.0, 13.9107]], "positions": [[0.000944, 0.003896, 0.004883], [0.000944, 1.706088, 2.330568], [0.000944, 0.003896, 4.57464], [0.000944, 1.681303, 6.960233], [0.000944, 0.003896, 9.345826], [0.000944, 1.706088, 11.589898], [-1.511311, 2.528698, 0.004883], [-1.469567, 4.23841, 2.324262], [-1.457674, 2.54413, 4.647791], [-1.461826, 4.243341, 6.960233], [-1.457674, 2.54413, 9.272675], [-1.469567, 4.23841, 11.596204], [-2.934034, 5.087709, 0.004883], [-2.937315, 6.780624, 2.324262], [-2.938635, 5.085053, 4.640681], [-2.929174, 6.784862, 6.960233], [-2.938635, 5.085053, 9.279785], [-2.937315, 6.780624, 11.596204], [-4.438841, 7.599329, 0.004883], [-4.395114, 9.320285, 2.330568], [-4.398658, 7.638063, 4.647791], [-4.416579, 9.332678, 6.960233], [-4.398658, 7.638063, 9.272675], [-4.395114, 9.320285, 11.589898], [2.943614, 0.051146, 0.004883], [2.955202, 1.709537, 2.358383], [2.93016, -0.00302, 4.647791], [2.940684, 1.701156, 6.960233], [2.93016, -0.00302, 9.272675], [2.955202, 1.709537, 11.562083], [1.513199, 2.528698, 0.004883], [1.471455, 4.23841, 2.324262], [1.459563, 2.54413, 4.647791], [1.463714, 4.243341, 6.960233], [1.459563, 2.54413, 9.272675], [1.471455, 4.23841, 11.596204], [0.000944, 5.058792, 0.004883], [0.000944, 6.782219, 2.297561], [0.000944, 5.096797, 4.63414], [0.000944, 6.782219, 6.960233], [0.000944, 5.096797, 9.286326], [0.000944, 6.782219, 11.622905], [-1.491588, 7.643933, 0.004883], [-1.466804, 9.327624, 2.324262], [-1.458675, 7.624931, 4.63414], [-1.466404, 9.318455, 6.960233], [-1.458675, 7.624931, 9.286326], [-1.466804, 9.327624, 11.596204], [5.871144, 0.003755, 0.004883], [5.871144, 1.704307, 2.322859], [5.871144, 0.009068, 4.640681], [5.871144, 1.695337, 6.960233], [5.871144, 0.009068, 9.279785], [5.871144, 1.704307, 11.597607], [4.407436, 2.547986, 0.004883], [4.408643, 4.237433, 2.322859], [4.406798, 2.547617, 4.648675], [4.400875, 4.241918, 6.960233], [4.406798, 2.547617, 9.271791], [4.408643, 4.237433, 11.597607], [2.935922, 5.087709, 0.004883], [2.939203, 6.780624, 2.324262], [2.940523, 5.085053, 4.640681], [2.931062, 6.784862, 6.960233], [2.940523, 5.085053, 9.279785], [2.939203, 6.780624, 11.596204], [1.493476, 7.643933, 0.004883], [1.468692, 9.327624, 2.324262], [1.460563, 7.624931, 4.63414], [1.468292, 9.318455, 6.960233], [1.460563, 7.624931, 9.286326], [1.468692, 9.327624, 11.596204], [8.798674, 0.051146, 0.004883], [8.787087, 1.709537, 2.358383], [8.812128, -0.00302, 4.647791], [8.801604, 1.701156, 6.960233], [8.812128, -0.00302, 9.272675], [8.787087, 1.709537, 11.562083], [7.334852, 2.547986, 0.004883], [7.333645, 4.237433, 2.322859], [7.33549, 2.547617, 4.648675], [7.341413, 4.241918, 6.960233], [7.33549, 2.547617, 9.271791], [7.333645, 4.237433, 11.597607], [5.871144, 5.083202, 0.004883], [5.871144, 6.760098, 2.358383], [5.871144, 5.083939, 4.648675], [5.871144, 6.776862, 6.960233], [5.871144, 5.083939, 9.271791], [5.871144, 6.760098, 11.562083], [4.440729, 7.599329, 0.004883], [4.397002, 9.320285, 2.330568], [4.400546, 7.638063, 4.647791], [4.418467, 9.332678, 6.960233], [4.400546, 7.638063, 9.272675], [4.397002, 9.320285, 11.589898]]}}, {"cell": "close-packed stack, pure, with no fault", "k_mesh": [15, 15, 6], "energy_eV": -60104.81700104462, "stress_GPa": [[-0.0911, -0.0, 0.0], [-0.0, -0.0911, 0.0], [0.0, 0.0, -0.0926]], "total_site_moment_bohr_magnetons": 0.0, "start_made_by": "the ideal lattice", "start_angstrom": {"symbols": ["Ti", "Ti", "Ti", "Ti", "Ti", "Ti", "Ti", "Ti", "Ti", "Ti", "Ti", "Ti", "Ti", "Ti", "Ti", "Ti", "Ti", "Ti", "Ti", "Ti", "Ti", "Ti", "Ti", "Ti"], "cell": [[5.87, 0.0, 0.0], [2.935, 5.083569, 0.0], [0.0, 0.0, 13.911]], "positions": [[0.0, 0.0, 0.0], [7.3375, 4.236308, 2.3185], [1.4675, 2.541785, 0.0], [5.87, 1.694523, 2.3185], [2.935, 0.0, 0.0], [4.4025, 4.236308, 2.3185], [4.4025, 2.541785, 0.0], [2.935, 1.694523, 2.3185], [0.0, 0.0, 4.637], [7.3375, 4.236308, 6.9555], [1.4675, 2.541785, 4.637], [5.87, 1.694523, 6.9555], [2.935, 0.0, 4.637], [4.4025, 4.236308, 6.9555], [4.4025, 2.541785, 4.637], [2.935, 1.694523, 6.9555], [0.0, 0.0, 9.274], [7.3375, 4.236308, 11.5925], [1.4675, 2.541785, 9.274], [5.87, 1.694523, 11.5925], [2.935, 0.0, 9.274], [4.4025, 4.236308, 11.5925], [4.4025, 2.541785, 9.274], [2.935, 1.694523, 11.5925]]}, "relaxed_by_dft_angstrom": {"symbols": ["Ti", "Ti", "Ti", "Ti", "Ti", "Ti", "Ti", "Ti", "Ti", "Ti", "Ti", "Ti", "Ti", "Ti", "Ti", "Ti", "Ti", "Ti", "Ti", "Ti", "Ti", "Ti", "Ti", "Ti"], "cell": [[5.87, 0.0, 0.0], [2.935, 5.083569, 0.0], [0.0, 0.0, 13.911]], "positions": [[-0.0, 0.0, 0.0], [7.3375, 4.236308, 2.3185], [1.4675, 2.541785, 0.0], [5.87, 1.694523, 2.3185], [2.935, 0.0, 0.0], [4.4025, 4.236308, 2.3185], [4.4025, 2.541785, 0.0], [2.935, 1.694523, 2.3185], [-0.0, 0.0, 4.637], [7.3375, 4.236308, 6.9555], [1.4675, 2.541785, 4.637], [5.87, 1.694523, 6.9555], [2.935, 0.0, 4.637], [4.4025, 4.236308, 6.9555], [4.4025, 2.541785, 4.637], [2.935, 1.694523, 6.9555], [-0.0, 0.0, 9.274], [7.3375, 4.236308, 11.5925], [1.4675, 2.541785, 9.274], [5.87, 1.694523, 11.5925], [2.935, 0.0, 9.274], [4.4025, 4.236308, 11.5925], [4.4025, 2.541785, 9.274], [2.935, 1.694523, 11.5925]]}}, {"cell": "close-packed stack, pure, with a fault", "k_mesh": [15, 15, 6], "energy_eV": -60104.166062664975, "stress_GPa": [[0.0061, 0.0, -0.0003], [0.0, 0.0061, 0.0002], [-0.0003, 0.0002, -1.2946]], "total_site_moment_bohr_magnetons": 0.0, "start_made_by": "the ideal lattice", "start_angstrom": {"symbols": ["Ti", "Ti", "Ti", "Ti", "Ti", "Ti", "Ti", "Ti", "Ti", "Ti", "Ti", "Ti", "Ti", "Ti", "Ti", "Ti", "Ti", "Ti", "Ti", "Ti", "Ti", "Ti", "Ti", "Ti"], "cell": [[5.87, 0.0, 0.0], [2.935, 5.083569, 0.0], [-1.4675, 0.847262, 13.911]], "positions": [[0.0, 0.0, 0.0], [7.3375, 4.236308, 2.3185], [1.4675, 2.541785, 0.0], [5.87, 1.694523, 2.3185], [2.935, 0.0, 0.0], [4.4025, 4.236308, 2.3185], [4.4025, 2.541785, 0.0], [2.935, 1.694523, 2.3185], [2.935, 5.083569, 4.637], [1.4675, 4.236308, 6.9555], [1.4675, 2.541785, 4.637], [-0.0, 1.694523, 6.9555], [5.87, 5.083569, 4.637], [4.4025, 4.236308, 6.9555], [4.4025, 2.541785, 4.637], [2.935, 1.694523, 6.9555], [2.935, 5.083569, 9.274], [1.4675, 4.236308, 11.5925], [1.4675, 2.541785, 9.274], [-0.0, 1.694523, 11.5925], [5.87, 5.083569, 9.274], [4.4025, 4.236308, 11.5925], [4.4025, 2.541785, 9.274], [2.935, 1.694523, 11.5925]]}, "relaxed_by_dft_angstrom": {"symbols": ["Ti", "Ti", "Ti", "Ti", "Ti", "Ti", "Ti", "Ti", "Ti", "Ti", "Ti", "Ti", "Ti", "Ti", "Ti", "Ti", "Ti", "Ti", "Ti", "Ti", "Ti", "Ti", "Ti", "Ti"], "cell": [[5.87, 0.0, 0.0], [2.935, 5.083569, 0.0], [-1.4675, 0.847262, 13.911]], "positions": [[0.000113, -6.5e-05, 0.008602], [7.337815, 4.236126, 2.331054], [1.467613, 2.541719, 0.008602], [5.870315, 1.694342, 2.331054], [2.935113, -6.5e-05, 0.008602], [4.402815, 4.236126, 2.331054], [4.402613, 2.541719, 0.008602], [2.935315, 1.694342, 2.331054], [2.935317, 5.083386, 4.650367], [1.467183, 4.236491, 6.942133], [1.467817, 2.541601, 4.650367], [-0.000317, 1.694707, 6.942133], [5.870317, 5.083386, 4.650367], [4.402183, 4.236491, 6.942133], [4.402817, 2.541601, 4.650367], [2.934683, 1.694707, 6.942133], [2.934685, 5.083751, 9.261446], [1.467387, 4.236373, 11.583898], [1.467185, 2.541966, 9.261446], [-0.000113, 1.694589, 11.583898], [5.869685, 5.083751, 9.261446], [4.402387, 4.236373, 11.583898], [4.402185, 2.541966, 9.261446], [2.934887, 1.694589, 11.583898]]}}, {"cell": "close-packed stack, one Ag, with no fault", "k_mesh": [15, 15, 6], "energy_eV": -65204.02382190238, "stress_GPa": [[-0.1896, 0.0, 0.0], [0.0, -0.1896, 0.0], [0.0, 0.0, 0.0729]], "total_site_moment_bohr_magnetons": 0.0, "start_made_by": "the ideal lattice", "start_angstrom": {"symbols": ["Ag", "Ti", "Ti", "Ti", "Ti", "Ti", "Ti", "Ti", "Ti", "Ti", "Ti", "Ti", "Ti", "Ti", "Ti", "Ti", "Ti", "Ti", "Ti", "Ti", "Ti", "Ti", "Ti", "Ti"], "cell": [[5.866, 0.0, 0.0], [2.933, 5.080105, 0.0], [0.0, 0.0, 13.902]], "positions": [[0.0, 0.0, 0.0], [7.3325, 4.233421, 2.317], [1.4665, 2.540053, 0.0], [5.866, 1.693368, 2.317], [2.933, 0.0, 0.0], [4.3995, 4.233421, 2.317], [4.3995, 2.540053, 0.0], [2.933, 1.693368, 2.317], [0.0, 0.0, 4.634], [7.3325, 4.233421, 6.951], [1.4665, 2.540053, 4.634], [5.866, 1.693368, 6.951], [2.933, 0.0, 4.634], [4.3995, 4.233421, 6.951], [4.3995, 2.540053, 4.634], [2.933, 1.693368, 6.951], [0.0, 0.0, 9.268], [7.3325, 4.233421, 11.585], [1.4665, 2.540053, 9.268], [5.866, 1.693368, 11.585], [2.933, 0.0, 9.268], [4.3995, 4.233421, 11.585], [4.3995, 2.540053, 9.268], [2.933, 1.693368, 11.585]]}, "relaxed_by_dft_angstrom": {"symbols": ["Ag", "Ti", "Ti", "Ti", "Ti", "Ti", "Ti", "Ti", "Ti", "Ti", "Ti", "Ti", "Ti", "Ti", "Ti", "Ti", "Ti", "Ti", "Ti", "Ti", "Ti", "Ti", "Ti", "Ti"], "cell": [[5.866, 0.0, 0.0], [2.933, 5.080105, 0.0], [0.0, 0.0, 13.902]], "positions": [[-0.0, 0.0, 0.0], [7.325461, 4.229357, 2.314128], [1.525423, 2.506033, 0.0], [5.866, 1.701496, 2.314128], [2.933, 0.068039, 0.0], [4.406539, 4.229357, 2.314128], [4.340577, 2.506033, 0.0], [2.933, 1.693368, 2.378407], [-0.0, 0.0, 4.559117], [7.342, 4.238906, 6.951], [1.458459, 2.544695, 4.638585], [5.866, 1.682399, 6.951], [2.933, -0.009284, 4.638585], [4.39, 4.238906, 6.951], [4.407541, 2.544695, 4.638585], [2.933, 1.693368, 6.951], [-0.0, 0.0, 9.342883], [7.325461, 4.229357, 11.587872], [1.458459, 2.544695, 9.263415], [5.866, 1.701496, 11.587872], [2.933, -0.009284, 9.263415], [4.406539, 4.229357, 11.587872], [4.407541, 2.544695, 9.263415], [2.933, 1.693368, 11.523593]]}}, {"cell": "close-packed stack, one Ag in layer 1 from a fault", "k_mesh": [15, 15, 6], "energy_eV": -65203.513717577895, "stress_GPa": [[0.0354, 0.0029, -0.0058], [0.0029, 0.0388, 0.0033], [-0.0058, 0.0033, -1.1349]], "total_site_moment_bohr_magnetons": 0.0, "start_made_by": "the ideal lattice", "start_angstrom": {"symbols": ["Ag", "Ti", "Ti", "Ti", "Ti", "Ti", "Ti", "Ti", "Ti", "Ti", "Ti", "Ti", "Ti", "Ti", "Ti", "Ti", "Ti", "Ti", "Ti", "Ti", "Ti", "Ti", "Ti", "Ti"], "cell": [[5.866, 0.0, 0.0], [2.933, 5.080105, 0.0], [-1.4665, 0.846684, 13.902]], "positions": [[0.0, 0.0, 0.0], [7.3325, 4.233421, 2.317], [1.4665, 2.540053, 0.0], [5.866, 1.693368, 2.317], [2.933, 0.0, 0.0], [4.3995, 4.233421, 2.317], [4.3995, 2.540053, 0.0], [2.933, 1.693368, 2.317], [2.933, 5.080105, 4.634], [1.4665, 4.233421, 6.951], [1.4665, 2.540053, 4.634], [-0.0, 1.693368, 6.951], [5.866, 5.080105, 4.634], [4.3995, 4.233421, 6.951], [4.3995, 2.540053, 4.634], [2.933, 1.693368, 6.951], [2.933, 5.080105, 9.268], [1.4665, 4.233421, 11.585], [1.4665, 2.540053, 9.268], [-0.0, 1.693368, 11.585], [5.866, 5.080105, 9.268], [4.3995, 4.233421, 11.585], [4.3995, 2.540053, 9.268], [2.933, 1.693368, 11.585]]}, "relaxed_by_dft_angstrom": {"symbols": ["Ag", "Ti", "Ti", "Ti", "Ti", "Ti", "Ti", "Ti", "Ti", "Ti", "Ti", "Ti", "Ti", "Ti", "Ti", "Ti", "Ti", "Ti", "Ti", "Ti", "Ti", "Ti", "Ti", "Ti"], "cell": [[5.866, 0.0, 0.0], [2.933, 5.080105, 0.0], [-1.4665, 0.846684, 13.902]], "positions": [[-0.000272, 0.000157, -0.039227], [7.33479, 4.232228, 2.326854], [1.468236, 2.539051, 0.026373], [5.868178, 1.691981, 2.326854], [2.932284, 0.001968, 0.028452], [4.40021, 4.233011, 2.324727], [4.397438, 2.539689, 0.028452], [2.932719, 1.693531, 2.416121], [2.935628, 5.078588, 4.563797], [1.471672, 4.239844, 6.932672], [1.457526, 2.545234, 4.653883], [-0.002976, 1.685678, 6.932672], [5.865491, 5.068419, 4.655041], [4.394637, 4.236229, 6.933266], [4.409366, 2.546336, 4.655041], [2.935962, 1.691658, 6.956762], [2.919878, 5.087681, 9.264166], [1.467669, 4.18627, 11.557388], [1.46583, 2.54044, 9.277355], [0.041418, 1.715931, 11.557388], [5.878511, 5.08872, 9.280347], [4.39674, 4.235014, 11.513986], [4.398295, 2.524911, 9.280347], [2.888771, 1.718904, 11.567281]]}}, {"cell": "close-packed stack, one Ag in layer 2 from a fault", "k_mesh": [15, 15, 6], "energy_eV": -65203.53729735378, "stress_GPa": [[-0.0606, 0.0065, 0.0021], [0.0065, -0.0531, -0.0012], [0.0021, -0.0012, -0.8564]], "total_site_moment_bohr_magnetons": 0.0, "start_made_by": "the ideal lattice", "start_angstrom": {"symbols": ["Ti", "Ag", "Ti", "Ti", "Ti", "Ti", "Ti", "Ti", "Ti", "Ti", "Ti", "Ti", "Ti", "Ti", "Ti", "Ti", "Ti", "Ti", "Ti", "Ti", "Ti", "Ti", "Ti", "Ti"], "cell": [[5.866, 0.0, 0.0], [2.933, 5.080105, 0.0], [-1.4665, 0.846684, 13.902]], "positions": [[0.0, 0.0, 0.0], [7.3325, 4.233421, 2.317], [1.4665, 2.540053, 0.0], [5.866, 1.693368, 2.317], [2.933, 0.0, 0.0], [4.3995, 4.233421, 2.317], [4.3995, 2.540053, 0.0], [2.933, 1.693368, 2.317], [2.933, 5.080105, 4.634], [1.4665, 4.233421, 6.951], [1.4665, 2.540053, 4.634], [-0.0, 1.693368, 6.951], [5.866, 5.080105, 4.634], [4.3995, 4.233421, 6.951], [4.3995, 2.540053, 4.634], [2.933, 1.693368, 6.951], [2.933, 5.080105, 9.268], [1.4665, 4.233421, 11.585], [1.4665, 2.540053, 9.268], [-0.0, 1.693368, 11.585], [5.866, 5.080105, 9.268], [4.3995, 4.233421, 11.585], [4.3995, 2.540053, 9.268], [2.933, 1.693368, 11.585]]}, "relaxed_by_dft_angstrom": {"symbols": ["Ti", "Ag", "Ti", "Ti", "Ti", "Ti", "Ti", "Ti", "Ti", "Ti", "Ti", "Ti", "Ti", "Ti", "Ti", "Ti", "Ti", "Ti", "Ti", "Ti", "Ti", "Ti", "Ti", "Ti"], "cell": [[5.866, 0.0, 0.0], [2.933, 5.080105, 0.0], [-1.4665, 0.846684, 13.902]], "positions": [[0.043176, 0.023309, 0.007396], [7.333298, 4.23296, 2.29118], [1.467902, 2.491007, 0.007396], [5.803197, 1.729628, 2.341736], [2.89118, 0.024145, 0.010566], [4.399248, 4.161522, 2.341992], [4.398553, 2.540599, -0.029773], [2.995141, 1.729536, 2.341992], [2.935168, 5.082537, 4.629832], [1.466472, 4.233437, 6.859737], [1.465478, 2.536959, 4.629832], [0.00888, 1.688242, 6.948086], [5.863351, 5.081635, 4.62718], [4.397502, 4.24469, 6.945085], [4.399375, 2.540125, 4.714011], [2.922242, 1.689464, 6.945085], [2.928817, 5.079465, 9.25447], [1.456034, 4.239463, 11.580275], [1.464962, 2.543995, 9.25447], [-0.001036, 1.693966, 11.615569], [5.870455, 5.077533, 9.246937], [4.411284, 4.237056, 11.593215], [4.401578, 2.538853, 9.270515], [2.935744, 1.681345, 11.593215]]}}, {"cell": "close-packed stack, one Ag in layer 3 from a fault", "k_mesh": [15, 15, 6], "energy_eV": -65203.37930005595, "stress_GPa": [[-0.0922, -0.0085, 0.0063], [-0.0085, -0.1021, -0.0036], [0.0063, -0.0036, -1.0055]], "total_site_moment_bohr_magnetons": 0.0, "start_made_by": "the ideal lattice", "start_angstrom": {"symbols": ["Ti", "Ti", "Ti", "Ti", "Ti", "Ti", "Ti", "Ti", "Ag", "Ti", "Ti", "Ti", "Ti", "Ti", "Ti", "Ti", "Ti", "Ti", "Ti", "Ti", "Ti", "Ti", "Ti", "Ti"], "cell": [[5.866, 0.0, 0.0], [2.933, 5.080105, 0.0], [-1.4665, 0.846684, 13.902]], "positions": [[0.0, 0.0, 0.0], [7.3325, 4.233421, 2.317], [1.4665, 2.540053, 0.0], [5.866, 1.693368, 2.317], [2.933, 0.0, 0.0], [4.3995, 4.233421, 2.317], [4.3995, 2.540053, 0.0], [2.933, 1.693368, 2.317], [2.933, 5.080105, 4.634], [1.4665, 4.233421, 6.951], [1.4665, 2.540053, 4.634], [-0.0, 1.693368, 6.951], [5.866, 5.080105, 4.634], [4.3995, 4.233421, 6.951], [4.3995, 2.540053, 4.634], [2.933, 1.693368, 6.951], [2.933, 5.080105, 9.268], [1.4665, 4.233421, 11.585], [1.4665, 2.540053, 9.268], [-0.0, 1.693368, 11.585], [5.866, 5.080105, 9.268], [4.3995, 4.233421, 11.585], [4.3995, 2.540053, 9.268], [2.933, 1.693368, 11.585]]}, "relaxed_by_dft_angstrom": {"symbols": ["Ti", "Ti", "Ti", "Ti", "Ti", "Ti", "Ti", "Ti", "Ag", "Ti", "Ti", "Ti", "Ti", "Ti", "Ti", "Ti", "Ti", "Ti", "Ti", "Ti", "Ti", "Ti", "Ti", "Ti"], "cell": [[5.866, 0.0, 0.0], [2.933, 5.080105, 0.0], [-1.4665, 0.846684, 13.902]], "positions": [[-0.002016, 0.001164, 0.10808], [7.320256, 4.22319, 2.333964], [1.456104, 2.546055, -0.008376], [5.868738, 1.709087, 2.333964], [2.932084, -0.012113, -0.002104], [4.412081, 4.226157, 2.336818], [4.409532, 2.546902, -0.002104], [2.9316, 1.694176, 2.269732], [2.93066, 5.081456, 4.630431], [1.462004, 4.228457, 6.93488], [1.526669, 2.505314, 4.650243], [0.002051, 1.699744, 6.93488], [5.865174, 5.150018, 4.649711], [4.404736, 4.230398, 6.929659], [4.338541, 2.505811, 4.649711], [2.931731, 1.694101, 7.004911], [2.932195, 5.08057, 9.167648], [1.471595, 4.24144, 11.577197], [1.459309, 2.544204, 9.27251], [-0.004397, 1.684947, 11.577197], [5.869185, 5.072696, 9.261133], [4.395108, 4.235957, 11.547574], [4.407509, 2.540999, 9.261133], [2.93755, 1.690741, 11.60121]]}}], "run_times": ["r²SCAN lattice constants in the DFT code (2 atoms): 86 s on 16 vCPUs (Intel Xeon).", "r²SCAN equation of state in the DFT code (2 atoms): 23 s on 16 vCPUs (Intel Xeon).", "vibrations with the learned potential PET-MAD (96 atoms): 45 s on 16 vCPUs (AMD EPYC).", "search for sites, and vibrations, with the learned potential PET-MAD (96 atoms): 101 s on 16 vCPUs (AMD EPYC).", "r²SCAN relaxation, 4 runs (24 to 96 atoms): 23 to 255 s each on 16 vCPUs (AMD EPYC).", "r²SCAN relaxation, 4 runs (24 atoms): 325 to 495 s each on 60 vCPUs (AMD EPYC).", "search for states of lower symmetry with the learned potential PET-MAD (24 atoms): 27 s on 16 vCPUs (AMD EPYC)."]}